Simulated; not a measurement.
{"subject": "Segregation of P in place of Ni to the Σ5 (310)[001] symmetric tilt boundary of NiSi2 (fluorite)", "series": ["Guests in place of Ni at the Σ5 (310)[001] symmetric tilt boundary of NiSi2 (fluorite), in which the guest changes", "P in place of Ni at the grain boundaries of NiSi2 (fluorite), in which the boundary changes"], "method": "Plane-wave PAW r²SCAN, at a cutoff of 480 eV, with no spin–orbit coupling, zero-point energy or entropy. The periodic cell has 168 sites and one guest for every 0.92 nm² of the boundary, 10.1 Å from its images. Its size is fixed, and its second boundary, whose atoms are held, is 12.3 Å away. The learned potential PET-MAD proposed forms at the boundary from 47 starts. r²SCAN relaxed 7 of those forms, mostly the likeliest to be lowest. The perfect crystal, in a cell of 96 sites, was searched likewise. Throughout, the perfect crystal included, the guest replaces one Ni atom. It may prefer another sort of site, which isn't compared here. A guest beside a vacancy wasn't tried, and a large one may lie lower there. Relaxations ran to 0.015 eV/Å, looser than the program's default, on 4 k-points with a Gaussian smearing of 0.25 eV. Each energy is a single point on 28 k-points, at a smearing of 0.15 eV, with a search for lower electronic states, extrapolated to no smearing. In those the program solves a few k-points and interpolates to the rest, which isn't its default, and the search's trials take a coarser mesh. The other cells' meshes are about as dense. The other methods are such single points on r²SCAN's lowest structures, scaled to their own volume of NiSi2: PBEsol (360 eV, lengths × 1.0007) and RPBE (360 eV, lengths × 1.0174). Neighbours are an element's atoms up to 1.25 times as far as its nearest. A segregation energy is a form's energy less that of the guest's lowest form in the perfect crystal, so a negative one means that the boundary binds it. Whether the guest would dissolve or precipitate isn't tested.", "known_errors": "In our tests on 6 cases in conducting compounds, twice the area moved the lowest segregation energy by 0.03 eV on average (3% of the mean size, and at most 0.05 eV), and the change in the work of separation by 0.02 eV on average (2% of the mean size, and at most 0.03 eV). Harder searches on other potentials found a form over 0.05 eV lower, in the bulk or at the boundary, in 1 of 20 random cases, and on the faces in 1 of 20. The wider cells were of NiAl, RuAl and TiN, the searches were in those, ZrN and TaN, and neither had a silicide or an antisite. ", "lab_check": "Too few measurements could be compared to pass or fail our segregation energies in conducting compounds. Against the only one, a loosely measured free energy in NiAl, r²SCAN bound the guest too strongly, by 438% of the measured size.", "clean_boundary": {"method": "r²SCAN", "crystal": "fluorite", "sigma": 5, "disorientation_deg": 36.87, "energy_J_m2": 0.841, "excess_volume_A": 0.36, "roomiest_hole_radius_A": 2.58, "roomiest_hole_radius_in_the_bulk_A": 2.33, "repeat_in_coincidence_cells": 1, "found_by": "A search of 4,698 trials on interatomic potentials, ranked by the learned PET-MAD, varied the grains' slide, the boundary's number of atoms and its repeat, at the crystal's composition. r²SCAN relaxed the lowest candidates, and this is the lowest of those that ended soundly, or the simplest that ties with it."}, "in_the_perfect_crystal": [{"form": "in place of Ni", "r²SCAN": {"site_without_the_guest": {"neighbours": "8 Si at a mean 2.33 Å", "Voronoi_volume_A3": 11.0}, "guest_to_neighbours_A": {"Si": [2.44, 2.44, 2.44, 2.44, 2.44, 2.44, 2.44, 2.44]}, "guest_Voronoi_volume_A3": 12.5, "largest_move_of_the_host_A": 0.11, "guest_Bader_charge_e": -1.25}}], "at_the_boundary": [{"form": "in place of Ni, 0.2 Å from the plane", "such_places_per_nm2": 2.18, "r²SCAN": {"site_without_the_guest": {"neighbours": "5 Si at a mean 2.38 Å and 3 Ni at a mean 2.55 Å", "Voronoi_volume_A3": 13.3}, "guest_off_that_site_A": 0.31, "guest_to_neighbours_A": {"Ni": [2.26, 2.27, 2.45], "Si": [2.3, 2.43, 2.7, 2.72]}, "guest_Voronoi_volume_A3": 14.8, "largest_move_of_the_host_A": 0.53, "guest_Bader_charge_e": -0.75, "segregation_energy_eV": -1.75}}, {"form": "in place of Ni, 1.3 Å from the plane (the roomiest site)", "such_places_per_nm2": 2.18, "r²SCAN": {"site_without_the_guest": {"neighbours": "7 Si at a mean 2.38 Å and 1 Ni at a mean 2.72 Å", "Voronoi_volume_A3": 13.3}, "guest_off_that_site_A": 0.68, "guest_to_neighbours_A": {"Si": [2.27, 2.29, 2.39, 2.49, 2.56, 2.71]}, "guest_Voronoi_volume_A3": 16.5, "largest_move_of_the_host_A": 0.35, "guest_Bader_charge_e": -1.36, "segregation_energy_eV": -1.42}}, {"form": "off its site, 0.9 Å from the plane, with one Ni site left empty 1.9 Å away", "such_places_per_nm2": 2.18, "r²SCAN": {"site_without_the_guest": {"neighbours": "7 Si at a mean 2.31 Å", "Voronoi_volume_A3": 11.7}, "guest_off_that_site_A": 1.86, "guest_to_neighbours_A": {"Si": [2.24, 2.27, 2.32, 2.42], "Ni": [2.54]}, "guest_Voronoi_volume_A3": 16.3, "largest_move_of_the_host_A": 1.34, "guest_Bader_charge_e": -1.5, "segregation_energy_eV": -1.27}}, {"form": "in place of Ni, 0.9 Å from the plane", "such_places_per_nm2": 2.18, "r²SCAN": {"site_without_the_guest": {"neighbours": "7 Si at a mean 2.35 Å and 1 Ni at a mean 2.51 Å", "Voronoi_volume_A3": 11.9}, "guest_off_that_site_A": 0.36, "guest_to_neighbours_A": {"Ni": [2.23], "Si": [2.33, 2.36, 2.39, 2.48, 2.5, 2.64]}, "guest_Voronoi_volume_A3": 13.4, "largest_move_of_the_host_A": 0.78, "guest_Bader_charge_e": -1.14}}, {"form": "in place of Ni, 2.0 Å from the plane (the tightest site)", "such_places_per_nm2": 2.18, "r²SCAN": {"site_without_the_guest": {"neighbours": "7 Si at a mean 2.30 Å and 1 Ni at a mean 2.43 Å", "Voronoi_volume_A3": 10.7}, "guest_to_neighbours_A": {"Ni": [2.2], "Si": [2.37, 2.38, 2.41, 2.44, 2.44, 2.48, 2.48]}, "guest_Voronoi_volume_A3": 12.1, "largest_move_of_the_host_A": 0.22, "guest_Bader_charge_e": -1.25}}, {"form": "in place of Ni, 3.0 Å from the plane", "such_places_per_nm2": 2.18, "r²SCAN": {"site_without_the_guest": {"neighbours": "8 Si at a mean 2.32 Å", "Voronoi_volume_A3": 10.8}, "guest_to_neighbours_A": {"Si": [2.32, 2.39, 2.4, 2.42, 2.43, 2.48, 2.49, 2.66]}, "guest_Voronoi_volume_A3": 12.7, "largest_move_of_the_host_A": 0.5, "guest_Bader_charge_e": -1.48}}], "lowest_form": {"segregation_energy_eV": {"r²SCAN": -1.75, "PBEsol": -1.58, "RPBE": -1.44}, "agreement": "The methods agree on the sign. In r²SCAN, PBEsol and RPBE the boundary binds the guest. They span 0.31 eV, or 18% of the largest."}, "structure": {"about": "The lowest form at the boundary, relaxed in r²SCAN, in Å, from the guest outwards. The boundary is normal to z.", "cell": [[5.386, 8.516, 0.0], [-5.386, 8.516, 0.0], [0.0, 0.0, 24.56]], "atoms": "P 0.00 0.00 0.00; Ni 1.50 0.59 -1.57; Ni -1.18 -1.83 -0.65; Si 0.14 0.17 2.29; Si 0.03 2.32 -0.72; Ni -1.15 1.77 1.23; Si 0.05 -2.29 1.42; Si 0.17 -1.13 -2.46; Si 3.03 -0.12 -0.02; Si -3.13 -0.45 0.19; Si -2.49 2.24 -0.70; Si -2.52 0.29 2.31; Si 2.72 0.11 2.34; Si 0.17 1.45 -3.31; Si -2.40 -2.38 1.39; Si -2.52 -1.09 -2.45; Ni -1.24 -1.42 3.21; Si 2.89 2.32 -0.70; Si 2.77 -2.28 1.40; Si 2.80 -1.16 -2.43; Si 0.09 -3.60 -1.58; Si 0.08 2.86 2.89; Ni -1.19 3.12 -2.51; Ni -3.81 0.62 -1.69; Si 1.46 4.04 0.11; Ni 1.42 1.11 3.92; Ni -1.15 -0.25 -4.16; Si -2.53 1.44 -3.34; Ni 4.02 1.66 1.26; Ni 3.96 -2.13 -0.64; Si 2.83 1.47 -3.29; Ni 1.48 -2.86 -3.32; Si -2.48 -3.57 -1.59; Ni 1.40 -3.97 2.23; Si -2.56 2.81 2.88; Si 1.32 -4.68 0.16; Si 0.09 -0.59 4.86; Si 2.78 2.83 2.89; Si 2.79 -3.76 -1.61; Si 0.08 -3.19 3.94; Si 0.04 4.91 -1.63; Ni 1.44 4.67 2.20; Si 0.16 -1.96 -4.99; Ni 4.08 -1.50 3.22; Si -2.65 -0.61 4.82; Si 2.73 -0.61 4.85; Ni -3.98 1.07 3.87; Si -2.63 -3.15 3.94; Ni 1.51 2.31 -5.02; Si 0.17 4.00 -4.14; Si 2.73 -3.21 3.95; Ni 4.18 -0.24 -4.07; Si -2.54 -1.94 -4.95; Si 0.04 1.94 5.56; Si 0.16 0.63 -5.87; Ni -1.20 -5.37 -2.45; Si 2.85 -1.94 -4.95; Ni -1.28 3.62 4.73; Si 0.14 -4.55 -4.15; Ni 1.39 -2.32 5.67; Si -2.55 3.98 -4.16; Si -2.50 0.63 -5.86; Si 2.83 4.00 -4.13; Si 0.01 -5.73 2.90; Si -0.06 6.31 1.30; Si -2.64 1.95 5.55; Si 0.01 -6.47 -0.66; Si 2.77 1.96 5.57; Si 2.88 0.63 -5.83; Si 0.07 5.33 3.91; Ni -1.30 0.26 6.50; Ni 1.49 5.72 -3.28; Ni -3.88 2.31 -5.04; Ni 1.53 -1.07 -6.63; Ni -1.30 -4.88 4.73; Ni -1.20 -3.66 -5.79; Si 0.17 3.19 -6.72; Si 0.05 -1.45 7.35; Si 0.02 -4.01 6.45; Ni -1.18 4.88 -5.79; Ni 4.11 0.27 6.48; Ni -3.88 -1.07 -6.61; Si 0.10 7.43 -2.27; Si 0.17 -7.04 -3.30; Ni -1.18 1.53 -7.55; Si -2.52 3.18 -6.72; Si 0.03 4.51 6.44; Ni 1.39 2.80 7.23; Si -2.66 -1.44 7.34; Si 0.19 -2.78 -7.44; Si 2.86 3.17 -6.72; Si 2.74 -1.44 7.34; Si -2.64 -4.01 6.44; Si 2.76 -4.01 6.44; Si 0.06 1.14 8.15; Si 0.15 6.60 -4.93; Ni 0.01 8.29 0.00; Si 0.19 -0.18 -8.34; Si -2.56 -2.79 -7.47; Si 2.85 -2.79 -7.47; Ni 1.39 6.21 5.65; Si 0.05 -6.56 5.53; Si 0.16 -5.33 -6.73; Si -2.66 1.14 8.14; Si 0.04 -8.34 2.25; Si 2.74 1.14 8.14; Si -2.54 -0.19 -8.36; Ni 4.21 1.52 -7.54; Ni -1.34 -3.12 8.15; Si 2.85 -0.19 -8.36; Ni 1.42 -0.56 9.00; Si 0.07 7.91 4.80; Ni -1.18 -1.89 -9.03; Ni 1.39 -5.71 7.22; Si 0.19 5.74 -7.43; Ni 1.52 4.02 -8.39; Si 0.02 3.67 8.92; Ni 1.53 -4.49 -8.40; Si 0.15 2.30 -9.42; Si 0.13 -7.90 -5.83; Si -5.20 -0.18 -8.34; Ni -3.97 -0.57 9.01; Ni -1.33 5.40 8.15; Si -2.47 2.31 -9.42; Si -2.67 3.67 8.94; Si 2.71 3.67 8.95; Ni -1.32 2.01 9.79; Si 0.04 -2.26 9.83; Si 2.91 2.31 -9.41; Si 0.02 -4.85 8.91; Si 0.06 7.08 7.33; Ni 1.52 0.47 -10.10; Si 0.14 -3.54 -9.91; Si -2.62 -2.30 10.03; Si 2.77 -2.30 10.03; Si 0.06 0.34 10.68; Ni 4.07 2.01 9.78; Ni -3.86 0.47 -10.10; Si -2.51 -3.57 -10.02; Si 0.02 -1.07 -10.89; Si -2.54 0.24 10.67; Si 0.07 -7.38 8.15; Si 2.88 -3.56 -10.02; Si 2.84 0.24 10.67; Si 0.15 4.97 -9.91; Ni -1.17 6.62 -9.04; Si 0.15 -6.22 -9.42; Si -2.45 -1.21 -10.95; Ni 1.30 -4.04 10.54; Si 2.94 -1.21 -10.95; Ni 1.30 4.48 10.54; Si 0.04 6.26 9.83; Ni -1.10 3.48 -11.07; Ni -1.11 -1.33 11.63; Si -0.02 2.83 11.54; Ni -1.10 -5.03 -11.07; Si -2.53 3.10 11.63; Si 1.58 1.26 -12.14; Si 2.86 3.10 11.63; Ni 4.28 -1.33 11.63; Si 0.20 -3.18 -12.25; Si -3.80 1.26 -12.14; Si -0.02 -5.68 11.54; Ni -2.69 -3.16 -12.23; Ni 2.69 -3.16 -12.23; Si 0.02 7.45 -10.89; Si 0.20 5.34 -12.25; Si 0.06 -8.18 10.68"}, "run_times": ["relaxations with the learned potential PET-MAD, which propose the guest's sites, 2 runs (96 to 168 atoms): 67 to 560 s each on 16 vCPUs (AMD EPYC, Intel Xeon).", "r²SCAN relaxation, 15 runs (96 to 168 atoms): 52 to 1,190 s each on 8 vCPUs (AMD EPYC, Intel Xeon).", "r²SCAN single point, with a search for lower electronic states, in the DFT code, 2 runs (96 atoms): 416 to 523 s each on 8 vCPUs (AMD EPYC).", "PBEsol stresses of the perfect crystal, for its lattice, in the DFT code (3 atoms): 6 s on 16 vCPUs (AMD EPYC).", "PBEsol single point, with a search for lower electronic states, in the DFT code, 2 runs (96 atoms): 155 to 164 s each on 8 vCPUs (AMD EPYC).", "RPBE stresses of the perfect crystal, for its lattice, in the DFT code (3 atoms): 6 s on 16 vCPUs (AMD EPYC).", "RPBE single point, with a search for lower electronic states, in the DFT code, 2 runs (96 atoms): 210 to 314 s each on 8 vCPUs (AMD EPYC).", "r²SCAN single point, with a search for lower electronic states, in the DFT code (168 atoms): 38 s on one H100.", "r²SCAN single point, with a search for lower electronic states, in the DFT code, 6 runs (168 atoms): 601 to 1,496 s each on 16 vCPUs (AMD EPYC, Intel Xeon).", "PBEsol single point, with a search for lower electronic states, in the DFT code (168 atoms): 25 s on one H100.", "PBEsol single point, with a search for lower electronic states, in the DFT code (168 atoms): 21 s on one H200.", "RPBE single point, with a search for lower electronic states, in the DFT code (168 atoms): 20 s on one H100.", "RPBE single point, with a search for lower electronic states, in the DFT code (168 atoms): 23 s on one H200."]}